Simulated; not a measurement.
{"series": "Fluorite oxides with 2 Sr on cation sites and 2 anion vacancies, in a cell of 32 formula units, as a (001) film at -2% strain", "what_changes": "the host", "about": "These values are gathered from the members' own records, and the series may have further members that aren't given here. A pair of members is compared in the methods that have both. The methods disagree on it if two put it in opposite orders, each by more than any stated margin, and it's otherwise too close to tell if one is within that margin. Signs are counted likewise. A percentage is null where the mean size is within the margin. Agreement between methods doesn't show that they're right.", "quantities": [{"quantity": "the monoclinic (P2₁/c) phase's energy over that of the polar phase in the film's named orientation, in meV per formula unit", "methods_and_checks": ["DFT, from structures that the learned potential PET-MAD proposed. Each semilocal functional has its own relaxations, and any other method is a single point on those of r²SCAN+rVV10. A film is a bulk cell, strained from its own composition's stress-free polar phase. This phase takes its lowest orientation on that plane in r²SCAN+rVV10, while the polar one that it's set against isn't turned. The other methods mostly keep that orientation, which needn't be their lowest. The nearest checks against measurements follow, for r²SCAN+rVV10. The tetragonal phase's energy over the monoclinic's at 0 K, against the heats of that change in hot HfO2 and ZrO2: 28% too high on 2 values (mark 30%); the change is 98% off. This missed our marks. Whether the dopants with which one lab found a high remanent polarisation (Y, La, Sr, Ba, Nd, Sm and Er) favour polar over monoclinic HfO2, at 6.25%, more than those with a low one (Al, Ga, In, Mg, Co and Ni): 42 of 42 pairs go the right way. This met our marks. The order within either group wasn't tested. Which way HfO2's phases move with more Y, Sr, Ba, Mg or Ce, against experiment: 5 of 6 go the right way. This met our marks. The wrong one is Mg's."], "members": [{"member": "Hf0.5Zr0.5O2", "r²SCAN": -19.2, "PBEsol": -19.2, "LDA": -6.9, "HSE06": -25.8}, {"member": "HfO2", "r²SCAN": -5.6, "PBEsol": -6.0, "LDA": 7.0, "HSE06": -12.4}, {"member": "ZrO2", "r²SCAN": -0.1, "PBEsol": -1.6, "LDA": 12.0, "HSE06": -10.7}]}, {"quantity": "the tetragonal (P4₂/nmc) phase's energy over that of the polar phase in the film's named orientation, in meV per formula unit", "methods_and_checks": ["DFT, from structures that the learned potential PET-MAD proposed. Each semilocal functional has its own relaxations, and any other method is a single point on those of r²SCAN+rVV10. A film is a bulk cell, strained from its own composition's stress-free polar phase. This phase takes its lowest orientation on that plane in r²SCAN+rVV10, while the polar one that it's set against isn't turned. The other methods mostly keep that orientation, which needn't be their lowest. The nearest checks against measurements follow, for r²SCAN+rVV10. The tetragonal phase's energy over the monoclinic's at 0 K, against the heats of that change in hot HfO2 and ZrO2: 28% too high on 2 values (mark 30%); the change is 98% off. This missed our marks. Whether the dopants with which one lab found a high remanent polarisation (Y, La, Sr, Ba, Nd, Sm and Er) favour polar over monoclinic HfO2, at 6.25%, more than those with a low one (Al, Ga, In, Mg, Co and Ni): 42 of 42 pairs go the right way. This met our marks. The order within either group wasn't tested. Which way HfO2's phases move with more Y, Sr, Ba, Mg or Ce, against experiment: 5 of 6 go the right way. This met our marks. The wrong one is Mg's."], "members": [{"member": "Hf0.5Zr0.5O2", "note": "Its own record lists a doubt. The cell that is listed as tetragonal is so only on average. It has distorted with the cell's own period, and only 36% of the Hf and Zr that could have eight bonds keep them. An undistorted tetragonal phase would lie higher.", "r²SCAN": -17.9, "PBEsol": -22.7, "LDA": -32.4, "HSE06": -24.6}, {"member": "HfO2", "note": "No value, as the tetragonal phase distorted past our own limits for counting it as that phase."}, {"member": "ZrO2", "r²SCAN": -8.9, "PBEsol": -17.5, "LDA": -39.3, "HSE06": -11.7}]}, {"quantity": "the best-oriented polar phase's energy over that of the polar phase in the film's named orientation, in meV per formula unit", "methods_and_checks": ["DFT, from structures that the learned potential PET-MAD proposed. Each semilocal functional has its own relaxations, and any other method is a single point on those of r²SCAN+rVV10. A film is a bulk cell, strained from its own composition's stress-free polar phase. This phase takes its lowest orientation on that plane in r²SCAN+rVV10, while the polar one that it's set against isn't turned. The other methods mostly keep that orientation, which needn't be their lowest. The nearest checks against measurements follow, for r²SCAN+rVV10. The tetragonal phase's energy over the monoclinic's at 0 K, against the heats of that change in hot HfO2 and ZrO2: 28% too high on 2 values (mark 30%); the change is 98% off. This missed our marks. Whether the dopants with which one lab found a high remanent polarisation (Y, La, Sr, Ba, Nd, Sm and Er) favour polar over monoclinic HfO2, at 6.25%, more than those with a low one (Al, Ga, In, Mg, Co and Ni): 42 of 42 pairs go the right way. This met our marks. The order within either group wasn't tested. Which way HfO2's phases move with more Y, Sr, Ba, Mg or Ce, against experiment: 5 of 6 go the right way. This met our marks. The wrong one is Mg's."], "members": [{"member": "Hf0.5Zr0.5O2", "r²SCAN+rVV10": -23.7, "r²SCAN": -23.1, "PBEsol": -22.9, "LDA": -24.1, "HSE06": -27.3}, {"member": "HfO2", "r²SCAN+rVV10": -24.0, "r²SCAN": -23.2, "PBEsol": -23.0, "LDA": -24.1, "HSE06": -33.2}, {"member": "ZrO2", "r²SCAN+rVV10": -23.6, "r²SCAN": -22.5, "PBEsol": -22.8, "LDA": -24.1, "HSE06": -21.8}], "agreement": {"margin": 2.0, "all methods": {"on_each_member's_sign": {"agree": 3, "disagree": 0}, "on_each_pair's_order": {"agree": 0, "disagree": 0, "too_close_to_tell": 3}}, "r²SCAN against r²SCAN+rVV10": {"on_each_member's_sign": {"agree": 3, "disagree": 0}, "on_each_pair's_order": {"agree": 0, "disagree": 0, "too_close_to_tell": 3}, "mean_difference": 0.833, "mean_absolute_difference_as_percent_of_the_mean_size": 3.5, "mean_absolute_difference_in_changes_between_members_as_percent_of_their_mean_size": null}, "PBEsol against r²SCAN+rVV10": {"on_each_member's_sign": {"agree": 3, "disagree": 0}, "on_each_pair's_order": {"agree": 0, "disagree": 0, "too_close_to_tell": 3}, "mean_difference": 0.867, "mean_absolute_difference_as_percent_of_the_mean_size": 3.6, "mean_absolute_difference_in_changes_between_members_as_percent_of_their_mean_size": null}, "LDA against r²SCAN+rVV10": {"on_each_member's_sign": {"agree": 3, "disagree": 0}, "on_each_pair's_order": {"agree": 0, "disagree": 0, "too_close_to_tell": 3}, "mean_difference": -0.333, "mean_absolute_difference_as_percent_of_the_mean_size": 1.4, "mean_absolute_difference_in_changes_between_members_as_percent_of_their_mean_size": null}, "HSE06 against r²SCAN+rVV10": {"on_each_member's_sign": {"agree": 3, "disagree": 0}, "on_each_pair's_order": {"agree": 0, "disagree": 0, "too_close_to_tell": 3}, "mean_difference": -3.67, "mean_absolute_difference_as_percent_of_the_mean_size": 20.5, "mean_absolute_difference_in_changes_between_members_as_percent_of_their_mean_size": null}}}, {"quantity": "the polar phase's gap, in eV", "methods_and_checks": ["DFT, from structures that the learned potential PET-MAD proposed. Each semilocal functional has its own relaxations, and any other method is a single point on those of r²SCAN+rVV10. A film is a bulk cell, strained from its own composition's stress-free polar phase. The gap counts a defect's level. The nearest checks against measurements follow. The HSE06 gap, against a film of Hf0.5Zr0.5O2: 6% too high on 1 value (mark 10%). This met our marks."], "members": [{"member": "Hf0.5Zr0.5O2", "r²SCAN+rVV10": 4.12, "r²SCAN": 4.16, "PBEsol": 3.63, "LDA": 3.59, "HSE06": 5.22}, {"member": "HfO2", "r²SCAN+rVV10": 4.16, "r²SCAN": 4.21, "PBEsol": 3.65, "LDA": 3.6, "HSE06": 5.27}, {"member": "ZrO2", "r²SCAN+rVV10": 4.02, "r²SCAN": 4.06, "PBEsol": 3.55, "LDA": 3.53, "HSE06": 5.12}], "agreement": {"margin": 0.03, "all methods": {"on_each_member's_sign": {"agree": 3, "disagree": 0}, "on_each_pair's_order": {"agree": 2, "disagree": 0, "too_close_to_tell": 1}}, "r²SCAN against r²SCAN+rVV10": {"on_each_member's_sign": {"agree": 3, "disagree": 0}, "on_each_pair's_order": {"agree": 3, "disagree": 0}, "mean_difference": 0.0433, "mean_absolute_difference_as_percent_of_the_mean_size": 1.1, "mean_absolute_difference_in_changes_between_members_as_percent_of_their_mean_size": 7.1}, "PBEsol against r²SCAN+rVV10": {"on_each_member's_sign": {"agree": 3, "disagree": 0}, "on_each_pair's_order": {"agree": 2, "disagree": 0, "too_close_to_tell": 1}, "mean_difference": -0.49, "mean_absolute_difference_as_percent_of_the_mean_size": 12.0, "mean_absolute_difference_in_changes_between_members_as_percent_of_their_mean_size": 28.6}, "LDA against r²SCAN+rVV10": {"on_each_member's_sign": {"agree": 3, "disagree": 0}, "on_each_pair's_order": {"agree": 2, "disagree": 0, "too_close_to_tell": 1}, "mean_difference": -0.527, "mean_absolute_difference_as_percent_of_the_mean_size": 12.8, "mean_absolute_difference_in_changes_between_members_as_percent_of_their_mean_size": 50.0}, "HSE06 against r²SCAN+rVV10": {"on_each_member's_sign": {"agree": 3, "disagree": 0}, "on_each_pair's_order": {"agree": 3, "disagree": 0}, "mean_difference": 1.1, "mean_absolute_difference_as_percent_of_the_mean_size": 26.9, "mean_absolute_difference_in_changes_between_members_as_percent_of_their_mean_size": 7.1}}}, {"quantity": "the barrier to uniform reversal across the cation planes, in meV per formula unit", "methods_and_checks": ["DFT, from structures that the learned potential PET-MAD proposed. Each semilocal functional has its own relaxations, and any other method is a single point on those of r²SCAN+rVV10. A film is a bulk cell, strained from its own composition's stress-free polar phase. A barrier is its top over the starting state, so it leaves out the larger climb from any lower structure on the way. Barriers have no measured values. The nearest checks against measurements follow, for r²SCAN+rVV10. The steepest slope of a uniform reversal's energy against its polarisation, on the route where it's least, against the coercive fields along c of (111) HfO2 films with Ce, Y or Zr: 7.7 times as large on 5 values (mark 50%). This missed our marks. Films switch by nuclei and moving walls."], "members": [{"member": "Hf0.5Zr0.5O2", "r²SCAN+rVV10": 118.1, "r²SCAN": 128.0, "PBEsol": 115.9, "LDA": 113.4, "HSE06": 137.7}, {"member": "HfO2", "note": "Its own record lists a doubt. In PBEsol the band across the cation planes settled on another way than in r²SCAN+rVV10, so its top (124.8 meV per formula unit) isn't counted as this route's barrier. In LDA the band across the cation planes settled on another way than in r²SCAN+rVV10, so its top (121.9 meV per formula unit) isn't counted as this route's barrier.", "r²SCAN+rVV10": 126.6, "r²SCAN": 136.7, "HSE06": 141.8}, {"member": "ZrO2", "r²SCAN+rVV10": 106.7, "r²SCAN": 116.7, "PBEsol": 106.6, "LDA": 104.9, "HSE06": 131.4}], "agreement": {"margin": 2.0, "all methods": {"on_each_member's_sign": {"agree": 3, "disagree": 0}, "on_each_pair's_order": {"agree": 3, "disagree": 0}}, "r²SCAN against r²SCAN+rVV10": {"on_each_member's_sign": {"agree": 3, "disagree": 0}, "on_each_pair's_order": {"agree": 3, "disagree": 0}, "mean_difference": 10.0, "mean_absolute_difference_as_percent_of_the_mean_size": 8.5, "mean_absolute_difference_in_changes_between_members_as_percent_of_their_mean_size": 1.0}, "HSE06 against r²SCAN+rVV10": {"on_each_member's_sign": {"agree": 3, "disagree": 0}, "on_each_pair's_order": {"agree": 3, "disagree": 0}, "mean_difference": 19.8, "mean_absolute_difference_as_percent_of_the_mean_size": 16.9, "mean_absolute_difference_in_changes_between_members_as_percent_of_their_mean_size": 47.7}, "PBEsol against r²SCAN+rVV10": {"on_each_member's_sign": {"agree": 2, "disagree": 0}, "on_each_pair's_order": {"agree": 1, "disagree": 0}, "mean_difference": -1.15, "mean_absolute_difference_as_percent_of_the_mean_size": 1.0, "mean_absolute_difference_in_changes_between_members_as_percent_of_their_mean_size": 18.4}, "LDA against r²SCAN+rVV10": {"on_each_member's_sign": {"agree": 2, "disagree": 0}, "on_each_pair's_order": {"agree": 1, "disagree": 0}, "mean_difference": -3.25, "mean_absolute_difference_as_percent_of_the_mean_size": 2.9, "mean_absolute_difference_in_changes_between_members_as_percent_of_their_mean_size": 25.4}}}, {"quantity": "the barrier on the lowest free path found, in meV per formula unit", "methods_and_checks": ["DFT, from structures that the learned potential PET-MAD proposed. Each semilocal functional has its own relaxations, and any other method is a single point on those of r²SCAN+rVV10. A film is a bulk cell, strained from its own composition's stress-free polar phase. A barrier is its top over the starting state, so it leaves out the larger climb from any lower structure on the way. On a free path the rows of atoms needn't reverse in step, so its barrier depends on the cell's size. The main method is r²SCAN+rVV10. The other methods have only the saddle that is highest in the main one. Barriers have no measured values. The nearest checks against measurements follow, for r²SCAN+rVV10. The steepest slope of a uniform reversal's energy against its polarisation, on the route where it's least, against the coercive fields along c of (111) HfO2 films with Ce, Y or Zr: 7.7 times as large on 5 values (mark 50%). This missed our marks. Films switch by nuclei and moving walls."], "members": [{"member": "Hf0.5Zr0.5O2", "note": "Not every route had a reversed state to search towards. Its own record lists a doubt. In PET-MAD the free path passes through a structure 34 meV per formula unit below both polar states. The barrier that is given counts from the start, and the climb out of that structure is larger.", "r²SCAN+rVV10": 11.6, "r²SCAN": 12.7, "PBEsol": 12.4, "LDA": 13.2, "HSE06": 14.9}, {"member": "HfO2", "note": "Its own record lists a doubt. In PET-MAD the free path passes through a structure 34 meV per formula unit below both polar states. The barrier that is given counts from the start, and the climb out of that structure is larger.", "r²SCAN+rVV10": 13.0, "r²SCAN": 14.1, "PBEsol": 13.5, "LDA": 14.2, "HSE06": 15.3}, {"member": "ZrO2", "note": "Not every route had a reversed state to search towards. Its own record lists a doubt. In PET-MAD the free path passes through a structure 31 meV per formula unit below both polar states. The barrier that is given counts from the start, and the climb out of that structure is larger.", "r²SCAN+rVV10": 10.2, "r²SCAN": 11.3, "PBEsol": 11.0, "LDA": 11.9, "HSE06": 13.6}], "agreement": {"margin": 2.0, "all methods": {"on_each_member's_sign": {"agree": 3, "disagree": 0}, "on_each_pair's_order": {"agree": 0, "disagree": 0, "too_close_to_tell": 3}}, "r²SCAN against r²SCAN+rVV10": {"on_each_member's_sign": {"agree": 3, "disagree": 0}, "on_each_pair's_order": {"agree": 1, "disagree": 0, "too_close_to_tell": 2}, "mean_difference": 1.1, "mean_absolute_difference_as_percent_of_the_mean_size": 9.5, "mean_absolute_difference_in_changes_between_members_as_percent_of_their_mean_size": null}, "PBEsol against r²SCAN+rVV10": {"on_each_member's_sign": {"agree": 3, "disagree": 0}, "on_each_pair's_order": {"agree": 1, "disagree": 0, "too_close_to_tell": 2}, "mean_difference": 0.7, "mean_absolute_difference_as_percent_of_the_mean_size": 6.0, "mean_absolute_difference_in_changes_between_members_as_percent_of_their_mean_size": null}, "LDA against r²SCAN+rVV10": {"on_each_member's_sign": {"agree": 3, "disagree": 0}, "on_each_pair's_order": {"agree": 1, "disagree": 0, "too_close_to_tell": 2}, "mean_difference": 1.5, "mean_absolute_difference_as_percent_of_the_mean_size": 12.9, "mean_absolute_difference_in_changes_between_members_as_percent_of_their_mean_size": null}, "HSE06 against r²SCAN+rVV10": {"on_each_member's_sign": {"agree": 3, "disagree": 0}, "on_each_pair's_order": {"agree": 0, "disagree": 0, "too_close_to_tell": 3}, "mean_difference": 3.0, "mean_absolute_difference_as_percent_of_the_mean_size": 25.9, "mean_absolute_difference_in_changes_between_members_as_percent_of_their_mean_size": null}}}, {"quantity": "the polarisation that reverses across the cation planes, in μC/cm²", "methods_and_checks": ["DFT, from structures that the learned potential PET-MAD proposed. Each semilocal functional has its own relaxations, and any other method is a single point on those of r²SCAN+rVV10. A film is a bulk cell, strained from its own composition's stress-free polar phase. The nearest checks against measurements follow, for r²SCAN+rVV10. The polarisation by the tetragonal route, against spontaneous ones inferred from Y-doped HfO2 films: 12% off on 3 values (mark 20%). This met our marks. That polarisation, against √3 times the remanent one of (111) HfO2 films with Ce, Y or Zr: 2.1 times as large on 5 values (mark 20%); the changes are 46% off; 2 of 2 go the right way. This missed our marks. A remanent value counts only the part of a film that is polar and switches."], "members": [{"member": "Hf0.5Zr0.5O2", "r²SCAN+rVV10": 60.7, "r²SCAN": 61.8, "PBEsol": 61.5, "LDA": 62.3}, {"member": "HfO2", "r²SCAN+rVV10": 61.7, "r²SCAN": 62.7, "PBEsol": 62.2, "LDA": 62.5}, {"member": "ZrO2", "r²SCAN+rVV10": 60.3, "r²SCAN": 61.3, "PBEsol": 61.1, "LDA": 62.4}], "agreement": {"margin": 0.3, "all methods": {"on_each_member's_sign": {"agree": 3, "disagree": 0}, "on_each_pair's_order": {"agree": 0, "disagree": 0, "too_close_to_tell": 3}}, "r²SCAN against r²SCAN+rVV10": {"on_each_member's_sign": {"agree": 3, "disagree": 0}, "on_each_pair's_order": {"agree": 3, "disagree": 0}, "mean_difference": 1.03, "mean_absolute_difference_as_percent_of_the_mean_size": 1.7, "mean_absolute_difference_in_changes_between_members_as_percent_of_their_mean_size": 7.1}, "PBEsol against r²SCAN+rVV10": {"on_each_member's_sign": {"agree": 3, "disagree": 0}, "on_each_pair's_order": {"agree": 3, "disagree": 0}, "mean_difference": 0.7, "mean_absolute_difference_as_percent_of_the_mean_size": 1.1, "mean_absolute_difference_in_changes_between_members_as_percent_of_their_mean_size": 21.4}, "LDA against r²SCAN+rVV10": {"on_each_member's_sign": {"agree": 3, "disagree": 0}, "on_each_pair's_order": {"agree": 0, "disagree": 0, "too_close_to_tell": 3}, "mean_difference": 1.5, "mean_absolute_difference_as_percent_of_the_mean_size": 2.5, "mean_absolute_difference_in_changes_between_members_as_percent_of_their_mean_size": 92.9}}}]}